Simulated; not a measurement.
{"formula": "CoPd3As2", "space_group": "Ibam", "property": "altermagnetism and spin splitting", "method": {"name": "r²SCAN", "program": "dft", "known_error": "Its classing of a given order agreed with a second analysis for all 137 antiferromagnets in our tests, so it is as sure as the calculated order and structure."}, "notes": ["The remaining notes are on the crystal's structure and ground state.", "r²SCAN puts the magnetic metals Cr, Fe and Co too low in energy beside many of their compounds, so one that has been made can seem unstable, most of all where that element is among its competing phases."], "caution": "The crystal's structure or ground state is in some doubt; see the notes after the results.", "values": {"is_altermagnet": false, "largest_spin_moment_within_a_sphere_μB": 0.33}, "structure": {"cell": {"a": 5.595, "b": 12.042, "c": 5.361}, "sites": [["Co", "4a", 0, 0, 0.25], ["Pd", "4b", 0.5, 0, 0.25], ["Pd", "8j", 0.2313, 0.1807, 0], ["As", "8j", 0.2156, 0.8799, 0]], "relaxed_in": "r²SCAN", "starting_structure": "a calculated one from the Alexandria database"}, "ground_state": {"method": "r²SCAN", "program": "dft", "energy_above_hull_meV_per_atom": 39, "magnetic_order": "antiferromagnetic", "kind_of_order_is_decided_in_this_method": false}, "notes_on_the_results": {"notes": ["In the calculated order, spins are parallel out to 6.20 Å, and opposed in all of the Co–Co pairs at 6.64 Å and in all at 7.16 Å. The real crystal's pattern can be another.", "It isn't an altermagnet, since a translation takes one spin's atoms to the other's, which makes the two spins' bands the same at every k-point. None of the orders that were searched is one.", "The remaining notes are on the crystal's structure and ground state.", "The magnetic order is undecided, since the lowest states are too close to rank with confidence. DFT often gives a metal weak moments that the real one lacks, so this one's may not be real."]}}